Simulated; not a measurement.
{"formula": "LuAgO2", "space_group": "R-3m", "property": "large polarons", "method": {"name": "r²SCAN, by Fröhlich's model and Feynman's solution of it, from the band masses, the Born charges and the vibrations at Γ", "program": "dft", "known_error": "In our tests on six simple semiconductors and halides, the electrons' coupling lay within 20% of the value that follows from measurements in five (listed by Devreese, arXiv:cond-mat/0004497) and was half of it in CuCl (whose measured phonon we took from memory), and holes, edges of d or f bands and compounds of Pb, Bi or Po weren't tested."}, "notes": ["Masses are in electron masses, at the polar phonons' energy from each band edge, and α is the Fröhlich coupling. The model leaves out short-range forces, which can trap a carrier whatever its α.", "Here k is in the reciprocal vectors of the cell that is given.", "The remaining notes are on the crystal's structure and ground state.", "r²SCAN puts Cu's and Ag's filled d levels too high, so such a compound's gap is typically 0.8 to 1.5 eV too narrow, and can close."], "structure": {"cell": {"a": 3.4, "c": 18.7}, "sites": [["Ag", "3a", 0, 0, 0], ["Lu", "3b", 0, 0, 0.5], ["O", "6c", 0, 0, 0.1106]], "relaxed_in": "r²SCAN", "starting_structure": "a calculated one from the Materials Project"}, "values": {"electron_frohlich_coupling": 1.28, "electron_polaron_binding_meV": 75, "electron_polaron_mass_m_e": 0.7, "hole_frohlich_coupling": 1.96, "hole_polaron_binding_meV": 116, "hole_polaron_mass_m_e": 1.7, "mean_longitudinal_polar_phonon_meV": 58}, "ground_state": {"method": "r²SCAN", "program": "dft", "energy_above_hull_meV_per_atom": 0, "magnetic_order": "none"}, "notes_on_the_results": {"notes": ["ε∞ is 4.84 and ε₀ is 10.3, and 1/ε∞ − 1/ε₀, as a mean over directions, is 0.109. The longitudinal polar modes that screen most lie between 46 and 77 meV.", "Electrons, at Γ: the conductivity mass is 0.54, and α uses ⟨√m⟩² = 0.56. Summed over the polar modes, α is 1.28, and with a mean phonon of 57 meV the length √(ħ/2mω) is 10.8 Å. The polaron is bound by 74.9 meV, and its mass is 0.70.", "Holes, at the zone-boundary point k = (0.5, 0, 0.5): the conductivity mass is 0.94, and α uses ⟨√m⟩² = 1.3. Summed over the polar modes, α is 1.96, and with a mean phonon of 58 meV the length √(ħ/2mω) is 7.0 Å. The polaron is bound by 116 meV, and its mass is 1.7. With the band's anisotropy, the coupling adds to the polaron's mass, to first order, as α = 3.04 would in a round band. By direction and band, the masses run from about 0.32 to 10 or more, so one mass stands for them only roughly. The band is no ellipsoid, and by a rough estimate its warping could change the polaron's mass by a tenth to a fifth.", "Each band within 0.12 eV of an edge is calculated out to 0.4 Å⁻¹ from it, and interpolated smoothly between the calculated directions. The conductivity mass is from the carriers' mean squared speed in those bands, by Boltzmann's weights. Their kT is set to two fifths of the phonons' energy, so that a parabolic band's current would be carried at that energy.", "For the coupling and the range of masses, a band is taken as a parabola in each direction, which understates α and the polaron's mass where it flattens further out. Where it doesn't reach the phonons' energy, the parabola is fitted where it comes nearest to that, and is rough. In the coupling, a split-off band counts by its Boltzmann factor at 300 K, or is left out if it's over 0.04 eV away and flat in some direction. A polaron's mass is the conductivity mass times the factor that Feynman's whole solution gives for the ellipsoid that best fits its band."]}, "run_times": {"this_property": ["r²SCAN DFPT Γ-point phonons, permittivity and Born charges with their ground state (4 atoms, 196 k-points, further k-points of its own for the field's response): 22 s on 4 vCPUs (AMD EPYC).", "r²SCAN single point with band energies, 4 runs (4 atoms, 196 k-points): from 3 s (bands at 15 k-points) to 6 s (bands at 98 k-points) on 4 vCPUs (AMD EPYC), summing to 18 s.", "r²SCAN single point with band energies (4 atoms, 196 k-points, bands at 169 k-points): 13 s on 4 vCPUs (Intel Xeon).", "Together these used 3.5 vCPU-minutes."]}}